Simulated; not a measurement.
{"formula": "Ba4GeSiS8", "space_group": "Pmc2_1", "property": "Raman spectrum", "method": {"name": "harmonic modes at Γ, from force constants by displacements in r²SCAN+rVV10, and Born charges and Raman tensors by perturbation theory in r²SCAN, with Placzek's formula for a powder's areas at 532 nm and 300 K, off resonance", "program": "The DFT code, with our own scripts for the modes, their symmetries and their areas", "known_error": "In our tests on 40 insulators, half of 110 measured Raman lines were met within 1.4%, and nine in ten within 7%; the line of largest area was the one that is measured strongest in 8 of 10 crystals (whose spectra we took from memory), and no efficiency was set against a measured one."}, "notes": ["Strongest means of largest area. Widths aren't calculated, and a narrow line may stand taller.", "Only a few kinds of bond are examined in naming a mode's motion, so it may also stretch others.", "Stability away from Γ wasn't calculated.", "The remaining notes are on the crystal's structure and ground state.", "The gap in r²SCAN+rVV10 is typically 20 to 30% too narrow, by our tests."], "caution": "Some of these results are doubtful; see the notes after them.", "structure": {"cell": {"a": 6.797, "b": 12.151, "c": 8.944}, "sites": [["Ba", "2a", 0, 0.0796, 0], ["Ba", "2a", 0, 0.3285, 0.3545], ["Ba", "2b", 0.5, 0.1569, 0.6138], ["Ba", "2b", 0.5, 0.4207, 0.9607], ["Ge", "2a", 0, 0.3256, 0.7518], ["Si", "2b", 0.5, 0.1742, 0.2118], ["S", "2a", 0, 0.1539, 0.6685], ["S", "2a", 0, 0.3478, 0.9954], ["S", "2b", 0.5, 0.1542, 0.9765], ["S", "2b", 0.5, 0.3389, 0.2894], ["S", "4c", 0.2469, 0.1003, 0.3036], ["S", "4c", 0.2659, 0.3944, 0.6524]], "relaxed_in": "r²SCAN+rVV10", "starting_structure": "a calculated one from the Materials Project"}, "values": {"lines_allowed_by_symmetry": 81, "strongest_line_cm-1": 425, "strongest_line_percent_of_area": 17, "strongest_line_efficiency_1e-9_per_cm_per_sr": 330, "total_efficiency_1e-9_per_cm_per_sr": 2000, "lines": [{"frequency_cm-1": 30, "symmetry": "B2", "area_percent_of_strongest": null, "kinetic_energy_and_motion": "Ba 60%, S 30%"}, {"frequency_cm-1": 34, "symmetry": "A1", "area_percent_of_strongest": null, "kinetic_energy_and_motion": "Ba 66%, S 30%"}, {"frequency_cm-1": 38, "symmetry": "A2", "area_percent_of_strongest": null, "kinetic_energy_and_motion": "Ba 63%, S 29%"}, {"frequency_cm-1": 41, "symmetry": "B2", "area_percent_of_strongest": null, "kinetic_energy_and_motion": "Ba 79%, S 19%"}, {"frequency_cm-1": 42, "symmetry": "A1", "area_percent_of_strongest": null, "kinetic_energy_and_motion": "Ba 88%"}, {"frequency_cm-1": 49, "symmetry": "B1", "area_percent_of_strongest": null, "kinetic_energy_and_motion": "Ba 92%"}, {"frequency_cm-1": 52, "symmetry": "A2", "area_percent_of_strongest": "<1", "kinetic_energy_and_motion": "Ba 83%, S 17%"}, {"frequency_cm-1": 53, "symmetry": "A2", "area_percent_of_strongest": "<1", "kinetic_energy_and_motion": "Ba 86%"}, {"frequency_cm-1": 59, "symmetry": "B1", "area_percent_of_strongest": "<1", "kinetic_energy_and_motion": "Ba 45%, S 43%"}, {"frequency_cm-1": 60, "symmetry": "A2", "area_percent_of_strongest": 5, "kinetic_energy_and_motion": "S 91%"}, {"frequency_cm-1": 61, "symmetry": "B2", "area_percent_of_strongest": "<1", "kinetic_energy_and_motion": "Ba 80%"}, {"frequency_cm-1": 66, "symmetry": "A1", "area_percent_of_strongest": 16, "kinetic_energy_and_motion": "Ba 89%"}, {"frequency_cm-1": 67, "symmetry": "A2", "area_percent_of_strongest": 2, "kinetic_energy_and_motion": "S 54%, Ba 39%"}, {"frequency_cm-1": 68, "symmetry": "B1", "area_percent_of_strongest": "<1", "kinetic_energy_and_motion": "S 64%, Ba 34%"}, {"frequency_cm-1": 69, "symmetry": "B1", "area_percent_of_strongest": "<1", "kinetic_energy_and_motion": "Ba 83%"}, {"frequency_cm-1": 70, "symmetry": "A2", "area_percent_of_strongest": 4, "kinetic_energy_and_motion": "Ba 88%"}, {"frequency_cm-1": 72, "symmetry": "B2", "area_percent_of_strongest": 3, "kinetic_energy_and_motion": "Ba 89%"}, {"frequency_cm-1": 74, "symmetry": "A1", "area_percent_of_strongest": "<1", "kinetic_energy_and_motion": "Ba 83%"}, {"frequency_cm-1": 76, "symmetry": "A1", "area_percent_of_strongest": 7, "kinetic_energy_and_motion": "Ba 92%"}, {"frequency_cm-1": 78, "symmetry": "A1", "area_percent_of_strongest": 5, "kinetic_energy_and_motion": "Ba 77%"}, {"frequency_cm-1": 83, "symmetry": "B1", "area_percent_of_strongest": "<1", "kinetic_energy_and_motion": "S 83%"}, {"frequency_cm-1": 86, "symmetry": "B2", "area_percent_of_strongest": "<1", "kinetic_energy_and_motion": "Ba 82%"}, {"frequency_cm-1": 89, "symmetry": "A1", "area_percent_of_strongest": "<1", "kinetic_energy_and_motion": "Ba 88%"}, {"frequency_cm-1": 92, "symmetry": "B1", "area_percent_of_strongest": 1, "kinetic_energy_and_motion": "S 51%, Ba 48%"}, {"frequency_cm-1": 97, "symmetry": "A2", "area_percent_of_strongest": 1, "kinetic_energy_and_motion": "S 65%, Ge 23%"}, {"frequency_cm-1": 101, "symmetry": "B2", "area_percent_of_strongest": "<1", "kinetic_energy_and_motion": "Ba 76%, S 21%"}, {"frequency_cm-1": 104, "symmetry": "B2", "area_percent_of_strongest": "<1", "kinetic_energy_and_motion": "Ba 73%, S 21%"}, {"frequency_cm-1": 105, "symmetry": "B1", "area_percent_of_strongest": 4, "kinetic_energy_and_motion": "S 76%"}, {"frequency_cm-1": 107, "symmetry": "A1", "area_percent_of_strongest": 9, "kinetic_energy_and_motion": "S 38%, Ba 37%, Ge 23%"}, {"frequency_cm-1": 107, "symmetry": "A2", "area_percent_of_strongest": "<1", "kinetic_energy_and_motion": "S 89%"}, {"frequency_cm-1": 110, "symmetry": "B2", "area_percent_of_strongest": 3, "kinetic_energy_and_motion": "Ba 52%, S 33%"}, {"frequency_cm-1": 116, "symmetry": "A2", "area_percent_of_strongest": 6, "kinetic_energy_and_motion": "S 89%; turns GeS₄ groups"}, {"frequency_cm-1": 117, "symmetry": "B2", "area_percent_of_strongest": 3, "kinetic_energy_and_motion": "S 54%, Ba 33%"}, {"frequency_cm-1": 119, "symmetry": "A1", "area_percent_of_strongest": 14, "kinetic_energy_and_motion": "S 66%, Ba 23%"}, {"frequency_cm-1": 122, "symmetry": "A2", "area_percent_of_strongest": 4, "kinetic_energy_and_motion": "S 88%; turns SiS₄ groups"}, {"frequency_cm-1": 123, "symmetry": "B1", "area_percent_of_strongest": 2, "kinetic_energy_and_motion": "S 88%; turns GeS₄ groups"}, {"frequency_cm-1": 126, "symmetry": "B2", "area_percent_of_strongest": 1, "kinetic_energy_and_motion": "S 59%, Ba 38%"}, {"frequency_cm-1": 127, "symmetry": "A1", "area_percent_of_strongest": 3, "kinetic_energy_and_motion": "S 71%, Ba 23%"}, {"frequency_cm-1": 132, "symmetry": "B2", "area_percent_of_strongest": 1, "kinetic_energy_and_motion": "S 52%, Ba 22%, Ge 21%"}, {"frequency_cm-1": 132, "symmetry": "B1", "area_percent_of_strongest": "<1", "kinetic_energy_and_motion": "S 95%; turns SiS₄ groups"}, {"frequency_cm-1": 136, "symmetry": "A1", "area_percent_of_strongest": 3, "kinetic_energy_and_motion": "S 49%, Ba 24%, Ge 18%"}, {"frequency_cm-1": 142, "symmetry": "B2", "area_percent_of_strongest": 5, "kinetic_energy_and_motion": "S 57%, Ba 25%"}, {"frequency_cm-1": 143, "symmetry": "A1", "area_percent_of_strongest": 3, "kinetic_energy_and_motion": "S 61%, Ge 21%"}, {"frequency_cm-1": 152, "symmetry": "A1", "area_percent_of_strongest": 2, "kinetic_energy_and_motion": "S 67%, Ba 18%; shifts SiS₄ groups"}, {"frequency_cm-1": 160, "symmetry": "B2", "area_percent_of_strongest": 2, "kinetic_energy_and_motion": "S 72%"}, {"frequency_cm-1": 171, "symmetry": "B1", "area_percent_of_strongest": 7, "kinetic_energy_and_motion": "S 99%; bends GeS₄ groups"}, {"frequency_cm-1": 172, "symmetry": "A2", "area_percent_of_strongest": 1, "kinetic_energy_and_motion": "S 98%; bends GeS₄ groups"}, {"frequency_cm-1": 186, "symmetry": "B1", "area_percent_of_strongest": 11, "kinetic_energy_and_motion": "S 99%; bends SiS₄ groups"}, {"frequency_cm-1": 188, "symmetry": "A1", "area_percent_of_strongest": 18, "kinetic_energy_and_motion": "S 86%; bends GeS₄ groups"}, {"frequency_cm-1": 188, "symmetry": "A2", "area_percent_of_strongest": 6, "kinetic_energy_and_motion": "S 98%; bends SiS₄ groups"}, {"frequency_cm-1": 189, "symmetry": "B2", "area_percent_of_strongest": 31, "kinetic_energy_and_motion": "S 85%; bends GeS₄ groups"}, {"frequency_cm-1": 194, "symmetry": "B1", "area_percent_of_strongest": 3, "kinetic_energy_and_motion": "S 71%, Ge 28%; bends GeS₄ groups"}, {"frequency_cm-1": 195, "symmetry": "A2", "area_percent_of_strongest": 4, "kinetic_energy_and_motion": "S 74%, Ge 25%; bends GeS₄ groups"}, {"frequency_cm-1": 198, "symmetry": "A1", "area_percent_of_strongest": 2, "kinetic_energy_and_motion": "S 93%; bends SiS₄ groups"}, {"frequency_cm-1": 200, "symmetry": "B2", "area_percent_of_strongest": 3, "kinetic_energy_and_motion": "S 80%; bends GeS₄ groups"}, {"frequency_cm-1": 207, "symmetry": "A1", "area_percent_of_strongest": 48, "kinetic_energy_and_motion": "S 84%; bends GeS₄ groups"}, {"frequency_cm-1": 208, "symmetry": "B2", "area_percent_of_strongest": 4, "kinetic_energy_and_motion": "S 92%; bends SiS₄ groups"}, {"frequency_cm-1": 223, "symmetry": "A1", "area_percent_of_strongest": 19, "kinetic_energy_and_motion": "S 81%, Ge 16%; bends GeS₄ groups"}, {"frequency_cm-1": 230, "symmetry": "B2", "area_percent_of_strongest": 3, "kinetic_energy_and_motion": "S 84%; bends GeS₄ groups"}, {"frequency_cm-1": 243, "symmetry": "B1", "area_percent_of_strongest": 3, "kinetic_energy_and_motion": "S 79%, Si 20%; bends SiS₄ groups"}, {"frequency_cm-1": 243, "symmetry": "A2", "area_percent_of_strongest": 2, "kinetic_energy_and_motion": "S 80%, Si 20%; bends SiS₄ groups"}, {"frequency_cm-1": 246, "symmetry": "A1", "area_percent_of_strongest": 4, "kinetic_energy_and_motion": "S 84%; bends SiS₄ groups"}, {"frequency_cm-1": 246, "symmetry": "B2", "area_percent_of_strongest": 2, "kinetic_energy_and_motion": "S 80%, Si 19%; bends SiS₄ groups"}, {"frequency_cm-1": 265, "symmetry": "B2", "area_percent_of_strongest": 1, "kinetic_energy_and_motion": "S 86%; bends SiS₄ groups"}, {"frequency_cm-1": 265, "symmetry": "A1", "area_percent_of_strongest": 12, "kinetic_energy_and_motion": "S 84%; bends SiS₄ groups"}, {"frequency_cm-1": 387, "symmetry": "A1", "area_percent_of_strongest": 65, "kinetic_energy_and_motion": "S 88%; stretches Ge–S"}, {"frequency_cm-1": 388, "symmetry": "B2", "area_percent_of_strongest": 13, "kinetic_energy_and_motion": "S 85%; stretches Ge–S"}, {"frequency_cm-1": 399, "symmetry": "B2", "area_percent_of_strongest": 11, "kinetic_energy_and_motion": "S 78%, Ge 22%; stretches Ge–S antisymmetrically"}, {"frequency_cm-1": 400, "symmetry": "A1", "area_percent_of_strongest": 43, "kinetic_energy_and_motion": "S 71%, Ge 28%; stretches Ge–S antisymmetrically"}, {"frequency_cm-1": 415, "symmetry": "B1", "area_percent_of_strongest": 23, "kinetic_energy_and_motion": "S 67%, Ge 33%; stretches Ge–S antisymmetrically"}, {"frequency_cm-1": 416, "symmetry": "A2", "area_percent_of_strongest": 3, "kinetic_energy_and_motion": "S 67%, Ge 33%; stretches Ge–S antisymmetrically"}, {"frequency_cm-1": 416, "symmetry": "A1", "area_percent_of_strongest": 14, "kinetic_energy_and_motion": "S 95%; stretches Si–S symmetrically"}, {"frequency_cm-1": 419, "symmetry": "B2", "area_percent_of_strongest": 2, "kinetic_energy_and_motion": "S 98%; stretches Si–S symmetrically"}, {"frequency_cm-1": 425, "symmetry": "A1", "area_percent_of_strongest": 100, "kinetic_energy_and_motion": "S 82%, Ge 18%; stretches Ge–S"}, {"frequency_cm-1": 430, "symmetry": "B2", "area_percent_of_strongest": 24, "kinetic_energy_and_motion": "S 75%, Ge 24%; stretches Ge–S antisymmetrically"}, {"frequency_cm-1": 528, "symmetry": "B2", "area_percent_of_strongest": "<1", "kinetic_energy_and_motion": "Si 62%, S 38%; stretches Si–S antisymmetrically"}, {"frequency_cm-1": 532, "symmetry": "B1", "area_percent_of_strongest": "<1", "kinetic_energy_and_motion": "Si 63%, S 37%; stretches Si–S antisymmetrically"}, {"frequency_cm-1": 533, "symmetry": "A2", "area_percent_of_strongest": "<1", "kinetic_energy_and_motion": "Si 63%, S 37%; stretches Si–S antisymmetrically"}, {"frequency_cm-1": 536, "symmetry": "A1", "area_percent_of_strongest": 2, "kinetic_energy_and_motion": "Si 63%, S 37%; stretches Si–S antisymmetrically"}, {"frequency_cm-1": 540, "symmetry": "A1", "area_percent_of_strongest": "<1", "kinetic_energy_and_motion": "Si 59%, S 40%; stretches Si–S antisymmetrically"}, {"frequency_cm-1": 548, "symmetry": "B2", "area_percent_of_strongest": "<1", "kinetic_energy_and_motion": "Si 63%, S 36%; stretches Si–S antisymmetrically"}], "optical_modes_by_where_symmetry_allows_them": {"Raman": "16A2", "Raman and infrared": "25A1 + 15B1 + 25B2"}, "mean_electronic_permittivity": 4.86}, "ground_state": {"method": "r²SCAN+rVV10", "program": "dft", "energy_above_hull_meV_per_atom": 10, "magnetic_order": "none"}, "notes_on_the_results": {"notes": ["Its lines under 50 cm⁻¹ aren't counted among the strongest, in the shares or in the efficiencies. They lie close to the laser's own line, and their areas go nearly as the inverse square of an unsure frequency. As calculated, and in percent of the strongest line above 50 cm⁻¹, those areas are 2 at 30, 10 at 34, under 1 at 38, 17 at 41, 6 at 42 and 9 at 49 cm⁻¹.", "In the vibration at 425 cm⁻¹, with the largest move of an atom taken as 0.1 Å, the first-order changes of length include +0.02 to +0.06 Å for Si–S (2.11 to 2.12 Å long), −0.09 to +0.13 Å for Ge–S (2.18 to 2.22 Å long, and changing most at 2.18) and −0.09 to +0.04 Å for Ba–S (3.10 to 3.65 Å long, and changing most at 3.24).", "For the three strongest lines above 50 cm⁻¹, the sites with at least 15% of the kinetic energy are: S6 (57%) and Ge (18%) in the A1 line at 425 cm⁻¹; S1 (48%) and S2 (37%) in the A1 line at 387 cm⁻¹; S6 (46%) and S2 (17%) in the A1 line at 207 cm⁻¹. An element's sites are numbered in the structure's order.", "With a least direct gap of only 2.93 eV in r²SCAN+rVV10, the Raman strengths are rough, and in our test a gap of 1.2 eV gave ZnO the wrong strongest line. They grow fast as a gap narrows, so any error in the gap shows in them, and a laser of 2.33 eV that is near the real gap, or above it, gives other strengths, by resonance.", "Polar modes are given at their transverse frequencies, with only the Raman area that is scattered within about 15 cm⁻¹ of those. Their longitudinal and oblique waves scatter at other frequencies, up to 554 cm⁻¹, and are left out of the lines, the total and the shares."]}, "run_times": {"this_property": ["r²SCAN+rVV10 finite-difference Γ-point phonons with their ground state (28 atoms, 24 k-points): 14 min on 16 vCPUs (Intel Xeon).", "r²SCAN DFPT permittivity and Born charges with their ground state (28 atoms, 24 k-points, further k-points of its own for the field's response): 1.9 min on 16 vCPUs (Intel Xeon).", "r²SCAN DFPT Raman tensors and χ⁽²⁾ with their ground state (28 atoms, 24 k-points, 72-point k-mesh for the density and further k-points of its own for the field's response): 31 min on 16 vCPUs (Intel Xeon).", "Together these used 13 vCPU-hours."]}}